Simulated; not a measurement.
{"formula": "CeFe4P12", "space_group": "Im-3", "property": "a first look at the mean thermal expansion and, from orthorhombic up, each axis's", "method": {"name": "quasi-harmonic phonons in a learned potential, starting from the crystal as relaxed in r²SCAN", "program": "the learned potential PET-OMat", "settings": {"potential": "PET-OMat"}, "run_in": "PET-OMat", "by_quantity": ["bulk modulus: PET-OMat, Reuss's bound at 300 K, on a structure that the potential relaxed and DFT didn't", "Grüneisen parameter, linear thermal expansion: PET-OMat, quasi-harmonic to first order, on a structure that the potential relaxed and DFT didn't, at 300 K", "heat capacity: PET-OMat, quasi-harmonic to first order, at constant pressure, on a structure that the potential relaxed and DFT didn't, at 300 K", "mean linear thermal expansion: PET-OMat, quasi-harmonic to first order, on a structure that the potential relaxed and DFT didn't"], "in_general": "The potential, not DFT, relaxes the crystal, whose phonons are calculated with it pulled and pushed. Grüneisen's relation gives the expansion, at the volume of 0 K. A potential's phonons can change erratically with strain. Which axis expands most is often wrong. The potential gives the forces and stresses. Our own scripts relax the crystal and take its compliance and force constants by finite differences, phonopy interpolates those, and the scripts sum over the modes.", "caveats": ["This first-order formula was chosen here over the full quasi-harmonic one because it matched measured expansions better, and this crystal may have been among those compared."]}, "notes": ["Thermal expansion, quasi-harmonic to first order, in the learned potential PET-OMat, which learned PBE. The potential itself relaxed the crystal, to 13.88 Å³ per atom, and every value here is for that structure, which DFT didn't relax. The phonons are on a dense mesh, with the crystal pulled and pushed a little. It leaves out electrons, spins, defects, melting and other changes of phase, and any anharmonicity beyond the modes' shift with strain."], "structure": {"cell": {"a": 7.761}, "sites": [["Ce", "2a", 0, 0, 0], ["Fe", "8c", 0.25, 0.25, 0.25], ["P", "24g", 0, 0.151, 0.3513]], "relaxed_in": "r²SCAN", "starting_structure": "a calculated one from the Materials Project"}, "values": {"mean_linear_thermal_expansion_at_300_K_by_a_learned_potential_in_10⁻⁶/K": 6.3, "mean_linear_thermal_expansion_from_300_to_1000_K_by_a_learned_potential_in_10⁻⁶/K": 7.2, "mean_Grüneisen_parameter_at_300_K_by_a_learned_potential": 1.12, "thermal_pressure_coefficient_at_300_K_by_a_learned_potential_in_MPa/K": 2.79, "Reuss_bulk_modulus_at_300_K_by_a_learned_potential_in_GPa": "146.4 (and 151.5 at 0 K without vibrations)", "heat_capacity_at_constant_pressure_at_300_K_by_a_learned_potential_in_J/(K·mol_of_atoms)": 21.0, "thermal_expansion_along_a_at_300_K_by_a_learned_potential_in_10⁻⁶/K": 6.3, "thermal_expansion_along_b_at_300_K_by_a_learned_potential_in_10⁻⁶/K": 6.3, "thermal_expansion_along_c_at_300_K_by_a_learned_potential_in_10⁻⁶/K": 6.3}, "notes_on_the_results": {"notes": ["At 300 K the mean linear coefficient is 6.3 × 10⁻⁶/K. The mean coefficient is 2.0 at 100 K, 5.0 at 200 K, 6.9 at 400 K, 7.1 at 500 K, 7.4 at 700 K, 7.6 at 1000 K and 7.6 at 1300 K, and averages 7.2 from 300 to 1000 K. The modes and the stiffness are kept as at 0 K, so a real crystal's coefficient usually rises further when hot.", "At 300 K the coefficient is the mean Grüneisen parameter, 1.12, times the heat capacity, 2.48 J/(K cm³), over three times the bulk modulus, 148.3 GPa by Reuss's bound, all at the volume that zero-point motion gives at 0 K. The first two multiply to the thermal pressure coefficient, by which the pressure rises at fixed volume: 2.79 MPa/K.", "The lowest third of the modes, at 188 cm⁻¹ on average and with 55% of their kinetic energy on P, have a Grüneisen parameter of 0.72, and add 1.5 × 10⁻⁶/K to the mean coefficient. For the middle third (317 cm⁻¹, 79% on P) those are 1.13 and 2.1, and for the highest (391 cm⁻¹, 78% on P) 1.62 and 2.7.", "Zero-point motion changes the static crystal's volume by +0.53%, and warming to 300 K by a further +0.30%. That takes the bulk modulus from the static crystal's 151.5 GPa to 146.4. The heat capacity at 300 K is 20.9 J/(K·mol of atoms) at constant volume, and 21.0 at constant pressure."]}, "run_times": {"this_calculation": ["The learned potential PET-OMat, relaxation (17 atoms): 11 s on 4 vCPUs (Intel Xeon).", "The learned potential PET-OMat, relaxation, and quasi-harmonic phonons in supercells (17-atom unit cell): 64 s on 4 vCPUs (Intel Xeon).", "Together these used 5.0 vCPU-minutes."]}}